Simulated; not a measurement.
{"formula": "Ir4Si5", "space_group": "P2_1/m", "property": "pair of antisites", "of": {"defect": "Ir and Si on each other's sites", "charge": 0}, "method": {"name": "r²SCAN supercell, relaxed in a fixed cell", "program": "dft", "known_error": "It wasn't checked against measurement; in seven tests a larger cell changed it by up to 0.34 eV, and may change it by more where the two atoms aren't neighbours or leave their sites."}, "notes": ["Two nearby atoms of unlike elements, from among Ir and Si, were exchanged in a supercell of 72 atoms that repeats every 9.3 Å, and all atoms were relaxed in the fixed cell.", "An element's sites are numbered in the order in which the structure lists them.", "The values leave out spin–orbit coupling."], "caution": "The crystal's structure or ground state is in some doubt; see the notes after the results.", "values": {"energy_to_exchange_two_nearby_atoms_eV": 1.74}, "structure": {"cell": {"a": 5.912, "b": 3.622, "c": 12.376, "beta": 100.15}, "sites": [["Ir", "2e", 0.1043, 0.25, 0.2733], ["Ir", "2e", 0.2178, 0.25, 0.0489], ["Ir", "2e", 0.2948, 0.25, 0.7305], ["Ir", "2e", 0.2995, 0.25, 0.5008], ["Si", "2e", 0.0298, 0.25, 0.8583], ["Si", "2e", 0.4677, 0.25, 0.2246], ["Si", "2e", 0.4944, 0.25, 0.922], ["Si", "2e", 0.6438, 0.25, 0.6372], ["Si", "2e", 0.8917, 0.25, 0.4256]], "relaxed_in": "r²SCAN", "starting_structure": "a calculated one from the Materials Project"}, "ground_state": {"method": "r²SCAN", "program": "dft", "energy_above_hull_meV_per_atom": 0, "magnetic_order": "none"}, "notes_on_the_results": {"notes": ["The cheapest pair is Ir2–Si3 (2.46 Å), whose exchange takes 1.74 eV.", "The mean distance to the atoms that were nearest to each site goes from 2.44 to 2.83 Å with Si on Ir2's site and from 2.56 to 2.75 Å with Ir on Si3's site. The distances that shorten by 0.4 Å or more, to under 3.6 Å, are 1 Ir–Si from 2.97 to 2.51 Å, 2 Ir–Si from 3.21 to 2.62 Å, 1 Ir–Si from 3.78 to 2.79 Å and 1 Si–Si from 4.29 to 3.54 Å. Besides, 1 Si and 1 Ir move by 0.8 to 0.9 Å.", "A learned potential (PET-OMat) gave DFT its first guesses, and found no other low minimum by pushing the atoms around this pair, leaving aside any in which it goes back. Also relaxed: Ir3–Si3 (2.45 Å), 0.32 eV higher; Ir4–Si3 (5.14 Å), 0.60 eV higher. Further pairs were relaxed only with that potential, which puts Ir4–Si3 (5.86 Å), Ir1–Si3 (4.32 Å), Ir3–Si2 (2.30 Å) and 23 more higher, though it can misrank them.", "The remaining notes are on the crystal's structure and ground state.", "Learned potentials relaxed some other structures of this formula and put them higher, and DFT didn't calculate them, so one may still be lower."]}, "run_times": {"this_property": ["The learned potential PET-OMat, relaxations of a supercell with an antisite pair (72 atoms, 29 defect positions): 53 s on 16 vCPUs (AMD EPYC).", "r²SCAN relaxation in a fixed cell, 4 runs (72 atoms, 18 k-points): from 2.9 min (4 steps) to 6.3 min (6 steps) on 16 vCPUs (AMD EPYC), summing to 19 min.", "r²SCAN single point, 8 runs: from 13 s (18 atoms, 576 k-points) to 6.8 min (72 atoms, 144 k-points) on 16 vCPUs (AMD EPYC), summing to 24 min.", "r²SCAN single point (18 atoms, 72 k-points): 9 s on 4 vCPUs (AMD EPYC).", "Together these used 12 vCPU-hours.", "Its runs, timed or not, include those on the perfect crystal."]}}